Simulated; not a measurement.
{"formula": "TiSnO3", "space_group": "R-3", "property": "point defect", "of": {"defect": "interstitial Ti"}, "method": {"name": "HSE06 supercell at one k-point, with the atoms held where r²SCAN+rVV10 left them after a search in PBEsol, and corrected for its size", "program": "VASP 6.6.1, with our DFT code for the band gap and the permittivities, and pydefect 0.10.1 for the correction"}, "notes": ["Charges from +4 to 0 were calculated, in a supercell of 60 atoms whose images lie 10.1 Å apart. There, at one mean-value k-point, away from Γ, VASP relaxed eleven defect structures with PBEsol, and then, with r²SCAN+rVV10, the best at each charge that the defect held. A relaxation stops, often at its first step in the second functional, once it is predicted to gain under 4 meV more in the first or 8 meV in the second, and that gain is counted. One that runs out of steps may have up to 50 meV left. The size correction (after Kumagai and Oba) uses a static permittivity of 10 to 30 by axis.", "Each charge's spin was chosen at a k-point that splits degenerate levels, and in PBEsol unless another came close there, so a higher one may be the true one. Only its likeliest places were calculated, so a lower one may have been missed. Only the nearest neighbours are listed, so longer bonds may be left out.", "The remaining notes are on the crystal's structure and ground state.", "The gap in r²SCAN+rVV10 is typically 20 to 30% too narrow, by our tests."], "caution": "Some of these results are doubtful; see the notes after them.", "structure": {"cell": {"a": 5.061, "c": 20.541}, "sites": [["Ti", "6c", 0, 0, 0.1701], ["Sn", "6c", 0, 0, 0.393], ["O", "18f", 0.0012, 0.3554, 0.5519]], "relaxed_in": "r²SCAN+rVV10", "starting_structure": "a calculated one from the Materials Project"}, "values": {"host_band_gap_eV": 1.89, "stable_charges": [3, 2, 1, 0], "further_charges_may_be_stable": true, "transition_levels": [{"charges": "+3/+2", "above_valence_band_eV": 0.44, "below_conduction_band_eV": 1.45}, {"charges": "+2/+1", "above_valence_band_eV": 1.33, "below_conduction_band_eV": 0.56}, {"charges": "+1/0", "above_valence_band_eV": null, "below_conduction_band_eV": null}]}, "ground_state": {"method": "r²SCAN+rVV10", "program": "our DFT code", "energy_above_hull_meV_per_atom": 27, "magnetic_order": "none"}, "notes_on_the_results": {"notes": ["VASP then ran HSE06 on five of the defect's structures and on the perfect cell, with the atoms held. Those are the states that were stable in r²SCAN or might become so, with any other spin that lay lowest in PBEsol but that neither of the two could hold, and the hybrid hasn't tested any other charge. The valence-band top is the perfect cell's highest level, moved by r²SCAN's step from its k-point to the true top, and the gap of 1.9 eV is HSE06's by our DFT code. These values leave out spin–orbit coupling, which hardly changes the ground state's gap.", "A carrier is widely spread in the hybrid. In so small a cell its exchange with itself and the size correction then make its level too deep, so that isn't settled.", "As the Fermi level rises through the gap, the defect's charge goes from +3 to +2, then +1, then 0. (+3/+2) lies 0.44 eV above the valence-band top and 1.45 eV below the conduction-band bottom. (+2/+1) lies 1.33 eV above the valence-band top and 0.56 eV below the conduction-band bottom. (+1/0) isn't settled, and came out 1.82 eV above the valence-band top and 0.08 eV below the conduction-band bottom. No negative state was found to be stable in the gap.", "Counting from the valence-band top, the study from r²SCAN+rVV10's energies, in the same gap, has (+3/+2) at 0.42 eV; (+2/+1) at 0.93 eV; (+1/0) not settled.", "At a charge of +3, with one unpaired electron and 90% of the atoms' spin on one Ti, it has 3 O at 1.86 Å. At a charge of +2, with two unpaired electrons and 92% of the atoms' spin on one Ti, it has 3 O at 2.03 to 2.13 Å. At a charge of +1, with three unpaired electrons and 68% of the atoms' spin on one Ti, it has 3 O at 2.00 to 2.22 Å. At a charge of 0, it has 3 O at 1.85 to 1.94 Å.", "At a charge of 0, HSE06 leaves a force of 0.8 eV/Å, net of any in the perfect cell, on an atom, so that state might gain up to some tenths of an eV by relaxing. At a charge of 0 a carrier has a wide orbital, which in so small a cell gains up to 0.14 eV too much by exchange with itself, so it may be bound that much less.", "Where Ti has a partly filled d or f shell, its levels are less sure, since its structures and spins come from semilocal functionals, and a hybrid too can misplace such a shell. No run was made at a negative charge, since the search stops where PBEsol shows no level of the defect's own for more electrons, so such a state isn't ruled out."], "on_the_method": {"known_error": "This sort of defect wasn't checked systematically, but donors' levels deeper than 0.1 eV were 0.3 eV from measured ones on average, and anion vacancies' 0.5 eV."}}, "run_times": {"this_property": ["Our DFT code, r²SCAN single point, 2 runs (10 atoms): 6 s (81 k-points) and 10 s (256 k-points) on 4 vCPUs (AMD EPYC).", "Our DFT code, r²SCAN single point with band energies, 3 runs (10 atoms, 81 k-points): from 8 s (bands at 33 k-points) to 10 s (bands at 69 k-points) on 4 vCPUs (AMD EPYC), summing to 26 s.", "Our DFT code, HSE06 single point with band energies (10 atoms, 108 k-points, bands at 2 k-points): 52 s on 16 vCPUs (Intel Xeon).", "Our DFT code, r²SCAN single point with band energies (10 atoms, 196 k-points, bands at 4 k-points): 5 s on 4 vCPUs (AMD EPYC 9R45).", "Our DFT code, r²SCAN DFPT Γ-point phonons, permittivity and Born charges with their ground state (10 atoms, 108 k-points, further k-points of its own for the field's response): 67 s on 4 vCPUs (Intel Xeon 6975P-C).", "pydefect, finite-size charge corrections, 20 runs: 2 to 3 s each on 4 vCPUs, summing to 46 s.", "Its runs, timed or not, include those on the perfect crystal, and the semilocal search for the defect's structures."]}}